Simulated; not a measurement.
{"material": "amorphous SiO₂/largely crystalline HfO₂ with an oxide layer of 75% Be and 25% Sr", "family": "dipole layers between amorphous silica and largely crystalline hafnia", "design": {"dopant": "Be", "codopant": "Sr", "share": 25}, "added_cations_1e14_per_cm2": {"Be": 5.44, "Sr": 1.81}, "method": "Learned potentials made this structure. NEP89 quenched the two films, and PET-MAD relaxed them, and then, with every mass set to 25 u, melted the middle of the stack at 5000 K, held it at 3200 K for 4.5 ps, cooled it to 1400 K in 9 ps and then to 100 K, and relaxed it. r²SCAN at 500 eV (PAW, Γ point, dipole correction) then relaxed it for up to 12 steps, towards 0.12 eV/Å. Atoms tagged 0 stayed where the potentials put them, and those tagged 2 moved as one body. The undoped stacks' and crystalline oxides' values were calculated beforehand in the DFT code, with the same PAW files. A threshold shift is the vacuum step of a blank, which is the same stack with a layer of HfO₂, less this stack's.", "check_against_measurements": "This method missed its check: for six elements, differences between mean shifts were 0.32 V off, where 0.25 was allowed and predicting no change gives 0.44. That supports a large change's direction, and not its size. The other quantities are unchecked. No measured shift was compared for Be. Measured with Sr alone, in other stacks: the most negative of five caps of unknown dose (Kirsch et al., Applied Physics Letters, 2008), whose shifts were 0.25 to 0.6 V in size (Sivasubramani et al., VLSI Symposium 2007).", "limits": "There is no silicon channel, gate metal or fixed charge, and the layer was put at the interface by hand. The potentials have no explicit long-range electrostatics. PET-MAD's energies favour large dipoles more than r²SCAN's do, so it probably exaggerates differences between layers. The slab's free faces can set its gap. The melt's height is fixed by an assumed volume for each oxide, which the added thickness mostly repeats.", "note": "This is one small glass. Its step scatters from glass to glass by 0.6 to 1.2 V, depending on the layer, so only the mean of many is a prediction. A state's shares are as the DFT code divides it among the atoms, and another division would give other shares.", "zero_of_the_shifts": "The blank only adds HfO₂ to HfO₂, which should shift nothing, yet its vacuum step lies 0.26 ± 0.05 V from that of the stack with no layer, for an unknown cause. So the zero of these shifts is unsure by about that much, and those from the blank were mostly more negative than the measured ones.", "threshold_shift_of_all_cells_V": {"mean": -0.321, "standard_error": 0.072, "cells": 128, "mean_from_the_stack_with_no_layer": -0.056}, "r2SCAN": {"vacuum_step_hafnia_less_silica_eV": -1.502, "slab_gap_eV": 4.242, "highest_filled_state_shares": {"Si": 0.0, "O": 0.93, "Hf": 0.05, "Be": 0.0, "Sr": 0.01}, "lowest_empty_state_shares": {"Si": 0.0, "O": 0.4, "Hf": 0.58, "Be": 0.02, "Sr": 0.0}, "threshold_shift_V": -0.293, "largest_force_left_eV_per_angstrom": 0.092, "dopants": {"Be": {"effective_coordination_number": 3.02, "oxygen_bond_angstrom": 1.578, "share_of_its_oxygens_on_Si": 0.35, "share_of_its_oxygens_on_Hf": 0.65}, "Sr": {"effective_coordination_number": 5.55, "oxygen_bond_angstrom": 2.558, "share_of_its_oxygens_on_Si": 0.33, "share_of_its_oxygens_on_Hf": 0.83}}, "Si_O_Si_bridges": 42, "oxygens_on_one_Si": 12, "O_O_bonds": 0}, "structure_from_the_learned_potentials": {"cell_angstrom": [10.5, 10.5, 28.0], "elements": "Si O O Si O O Si O O O O O O O O O O O Si Si O Si O O O O Si Si O O Si O O Si Si O Si O Si Si O O O O Si Si O O O O O O O Si Si O O O Si Si Si O O Si O O O Si O O O Si O O O O Hf O O O O Hf O O O O Hf O O O O O O Hf O Hf O O Hf O O O O Hf Hf Hf Hf Hf O Hf Hf Hf Hf O Hf Hf Hf O Hf O O O O Hf O Hf O O O O O O O O O O Hf O O Hf O Hf O O O O Be O O Be O Sr O Be O O Be Sr Be Be", "tags": "0010011010001101100100001001101110110010011110000110110111001001011101011112112111121122221212222122122211212111212211221112211122121222112221121111111111111111", "positions_angstrom": [[9.808, 4.388, 6.132], [6.827, 3.411, 7.926], [9.408, 6.298, 12.234], [0.954, 9.727, 6.58], [6.502, 7.398, 5.584], [4.952, 6.877, 9.976], [2.987, 4.49, 9.298], [2.878, 5.903, 8.488], [8.51, 7.384, 9.947], [0.759, 0.532, 5.594], [5.803, 4.938, 6.136], [9.678, 7.114, 7.588], [3.151, 8.102, 14.158], [4.921, 0.113, 11.163], [9.866, 4.404, 7.747], [2.904, 8.262, 9.39], [10.362, 1.182, 11.844], [4.779, 7.23, 7.421], [6.358, 0.833, 6.568], [9.012, 0.319, 11.314], [8.28, 4.0, 5.738], [10.03, 7.358, 6.024], [0.396, 3.266, 5.639], [7.738, 0.859, 7.466], [6.035, 4.632, 10.46], [0.888, 8.255, 5.898], [6.811, 3.658, 6.33], [9.83, 6.829, 10.737], [2.206, 9.83, 11.275], [4.859, 0.7, 7.284], [10.49, 4.167, 9.223], [2.414, 7.186, 11.854], [5.307, 2.207, 12.601], [3.263, 0.778, 7.718], [5.838, 3.493, 9.25], [3.456, 4.838, 10.841], [3.914, 7.117, 8.764], [10.159, 9.804, 7.602], [6.013, 1.364, 11.444], [6.037, 6.415, 6.779], [4.265, 3.652, 8.745], [10.253, 5.501, 14.633], [6.055, 2.087, 9.987], [1.583, 3.733, 9.174], [3.258, 6.778, 13.181], [0.844, 1.93, 6.444], [7.196, 6.24, 7.938], [6.655, 10.052, 5.586], [10.175, 5.834, 5.458], [2.754, 1.526, 11.979], [0.015, 5.616, 9.958], [2.39, 1.992, 7.007], [0.406, 8.052, 10.608], [3.374, 0.483, 10.865], [7.415, 8.677, 5.981], [9.091, 9.435, 12.145], [9.712, 3.142, 10.155], [3.158, 0.895, 9.331], [9.21, 0.554, 8.113], [8.287, 7.394, 8.356], [9.462, 5.024, 13.3], [6.299, 2.237, 5.723], [8.869, 8.301, 5.336], [1.988, 8.27, 10.74], [10.222, 1.77, 7.644], [4.793, 6.376, 12.527], [7.575, 0.987, 11.752], [4.877, 5.651, 11.038], [7.6, 8.695, 7.623], [9.055, 0.267, 9.698], [2.43, 9.941, 7.248], [7.186, 4.122, 15.187], [6.026, 0.031, 19.082], [8.812, 10.473, 15.356], [6.594, 5.181, 18.986], [6.34, 8.977, 22.652], [6.719, 0.547, 15.781], [5.814, 9.372, 16.434], [2.842, 8.979, 22.654], [10.221, 2.941, 18.262], [0.858, 0.258, 16.695], [8.476, 9.08, 14.011], [7.933, 0.49, 17.506], [4.586, 6.574, 20.65], [10.497, 8.419, 15.557], [3.688, 6.162, 16.646], [4.585, 2.576, 22.226], [9.838, 6.538, 22.611], [1.088, 9.298, 20.841], [2.838, 3.724, 22.664], [8.159, 4.719, 16.51], [6.336, 1.283, 22.597], [2.93, 5.501, 14.072], [2.839, 10.414, 21.121], [1.081, 1.328, 20.641], [6.34, 10.414, 21.124], [4.584, 1.323, 20.64], [2.791, 8.614, 16.894], [9.84, 10.418, 21.127], [9.84, 8.981, 22.659], [9.543, 5.408, 18.935], [4.589, 9.296, 20.835], [8.089, 1.327, 20.645], [4.59, 7.83, 22.231], [1.172, 1.219, 18.52], [9.491, 9.747, 17.226], [1.086, 2.576, 22.231], [9.646, 6.581, 16.179], [6.333, 3.725, 22.654], [1.22, 4.448, 18.13], [8.126, 3.9, 18.408], [4.529, 2.154, 18.529], [8.091, 7.83, 22.231], [5.134, 7.664, 18.271], [6.337, 5.164, 21.13], [2.837, 5.165, 21.136], [4.655, 5.782, 18.44], [4.583, 3.875, 17.493], [1.089, 7.832, 22.236], [9.836, 1.285, 22.602], [7.976, 4.571, 13.824], [2.482, 2.744, 18.664], [2.96, 0.172, 18.918], [9.838, 5.168, 21.137], [8.092, 6.576, 20.649], [3.709, 4.295, 15.537], [3.318, 2.737, 14.359], [1.845, 3.877, 16.376], [8.089, 4.05, 20.844], [8.093, 9.299, 20.838], [2.789, 5.354, 19.073], [2.839, 6.537, 22.607], [8.974, 7.808, 17.895], [2.834, 1.283, 22.592], [1.088, 4.051, 20.849], [6.342, 6.534, 22.602], [1.767, 9.298, 15.264], [10.085, 10.461, 18.988], [4.584, 4.047, 20.839], [8.087, 2.578, 22.231], [9.836, 3.727, 22.663], [4.575, 9.498, 17.953], [5.749, 4.86, 15.206], [1.084, 6.579, 20.653], [8.128, 7.397, 15.034], [7.08, 2.529, 15.407], [10.121, 2.757, 11.544], [1.0, 6.346, 17.115], [6.697, 9.814, 14.093], [3.835, 2.227, 13.029], [6.711, 2.511, 18.658], [0.866, 2.453, 14.689], [1.408, 0.132, 13.862], [2.439, 7.038, 16.934], [4.809, 1.071, 16.939], [10.218, 3.696, 12.758], [8.755, 6.818, 19.114], [5.595, 7.411, 15.174], [1.396, 0.532, 12.365], [7.212, 1.018, 18.773]]}, "structure_after_r2SCAN": {"cell_angstrom": [10.5, 10.5, 28.0], "elements": "Si O O Si O O Si O O O O O O O O O O O Si Si O Si O O O O Si Si O O Si O O Si Si O Si O Si Si O O O O Si Si O O O O O O O Si Si O O O Si Si Si O O Si O O O Si O O O Si O O O O Hf O O O O Hf O O O O Hf O O O O O O Hf O Hf O O Hf O O O O Hf Hf Hf Hf Hf O Hf Hf Hf Hf O Hf Hf Hf O Hf O O O O Hf O Hf O O O O O O O O O O Hf O O Hf O Hf O O O O Be O O Be O Sr O Be O O Be Sr Be Be", "tags": "0010011010001101100100001001101110110010011110000110110111001001011101011112112111121122221212222122122211212111212211221112211122121222112221121111111111111111", "positions_angstrom": [[9.808, 4.388, 6.132], [6.827, 3.411, 7.926], [9.569, 6.427, 12.212], [0.954, 9.727, 6.58], [6.502, 7.398, 5.584], [4.971, 6.856, 9.947], [2.989, 4.49, 9.301], [2.878, 5.903, 8.488], [8.53, 7.392, 9.943], [0.759, 0.532, 5.594], [5.803, 4.938, 6.136], [9.678, 7.114, 7.588], [3.237, 8.151, 14.02], [4.995, 0.075, 11.131], [9.866, 4.404, 7.747], [2.965, 8.313, 9.341], [10.437, 1.25, 11.775], [4.779, 7.23, 7.421], [6.358, 0.833, 6.568], [9.098, 0.358, 11.279], [8.28, 4.0, 5.738], [10.03, 7.358, 6.024], [0.396, 3.266, 5.639], [7.738, 0.859, 7.466], [6.062, 4.612, 10.448], [0.888, 8.255, 5.898], [6.811, 3.658, 6.33], [9.902, 6.888, 10.674], [2.26, 9.863, 11.225], [4.859, 0.7, 7.284], [10.496, 4.185, 9.213], [2.439, 7.212, 11.757], [5.403, 2.151, 12.595], [3.263, 0.778, 7.718], [5.842, 3.479, 9.243], [3.481, 4.839, 10.837], [3.914, 7.117, 8.764], [10.159, 9.804, 7.602], [6.091, 1.33, 11.415], [6.037, 6.415, 6.779], [4.265, 3.652, 8.745], [10.406, 5.515, 14.562], [6.069, 2.068, 9.968], [1.586, 3.731, 9.181], [3.3, 6.815, 13.076], [0.844, 1.93, 6.444], [7.196, 6.24, 7.938], [6.655, 10.052, 5.586], [10.175, 5.834, 5.458], [2.852, 1.562, 11.908], [0.051, 5.64, 9.928], [2.39, 1.992, 7.007], [0.461, 8.106, 10.459], [3.458, 0.483, 10.834], [7.415, 8.677, 5.981], [9.272, 9.451, 12.034], [9.681, 3.176, 10.125], [3.202, 0.914, 9.318], [9.21, 0.554, 8.113], [8.287, 7.394, 8.356], [9.627, 5.098, 13.21], [6.299, 2.237, 5.723], [8.869, 8.301, 5.336], [2.028, 8.319, 10.668], [10.222, 1.77, 7.644], [4.848, 6.414, 12.466], [7.66, 1.002, 11.723], [4.912, 5.639, 11.01], [7.6, 8.695, 7.623], [9.075, 0.278, 9.68], [2.43, 9.941, 7.248], [7.322, 4.17, 14.988], [6.233, 0.109, 18.839], [8.978, 10.509, 15.136], [6.812, 5.278, 18.754], [6.556, 9.089, 22.408], [6.904, 0.583, 15.492], [5.936, 9.471, 16.166], [3.058, 9.092, 22.41], [10.394, 3.047, 18.064], [1.02, 0.342, 16.496], [8.708, 9.017, 13.886], [8.104, 0.599, 17.245], [4.803, 6.686, 20.406], [10.621, 8.47, 15.374], [3.893, 6.266, 16.419], [4.801, 2.688, 21.982], [10.054, 6.65, 22.367], [1.304, 9.411, 20.597], [3.054, 3.837, 22.419], [8.284, 4.729, 16.312], [6.552, 1.396, 22.353], [2.95, 5.528, 13.931], [3.055, 10.526, 20.876], [1.297, 1.44, 20.397], [6.556, 10.527, 20.88], [4.8, 1.436, 20.396], [2.97, 8.709, 16.727], [10.056, 10.53, 20.883], [10.056, 9.094, 22.414], [9.723, 5.535, 18.644], [4.806, 9.409, 20.591], [8.305, 1.44, 20.4], [4.806, 7.942, 21.986], [1.368, 1.334, 18.3], [9.656, 9.848, 17.034], [1.302, 2.688, 21.987], [9.804, 6.615, 16.095], [6.549, 3.837, 22.409], [1.412, 4.575, 17.965], [8.332, 3.94, 18.204], [4.709, 2.248, 18.299], [8.307, 7.943, 21.987], [5.386, 7.765, 18.018], [6.553, 5.277, 20.886], [3.053, 5.278, 20.892], [4.883, 5.892, 18.206], [4.774, 3.972, 17.282], [1.305, 7.944, 21.992], [10.053, 1.398, 22.357], [8.122, 4.642, 13.641], [2.668, 2.857, 18.466], [3.156, 0.292, 18.685], [10.055, 5.28, 20.893], [8.308, 6.688, 20.404], [3.849, 4.37, 15.366], [3.412, 2.777, 14.255], [2.001, 3.974, 16.225], [8.305, 4.162, 20.6], [8.309, 9.411, 20.594], [3.014, 5.478, 18.838], [3.055, 6.649, 22.363], [9.133, 7.939, 17.727], [3.05, 1.395, 22.348], [1.304, 4.164, 20.605], [6.558, 6.647, 22.357], [1.891, 9.371, 15.12], [10.266, 10.587, 18.767], [4.8, 4.16, 20.594], [8.303, 2.691, 21.986], [10.052, 3.839, 22.419], [4.758, 9.585, 17.726], [5.882, 4.9, 14.976], [1.301, 6.691, 20.409], [8.286, 7.374, 14.947], [7.243, 2.57, 15.154], [10.18, 2.814, 11.484], [1.213, 6.463, 16.937], [6.925, 9.742, 13.867], [3.921, 2.229, 12.953], [6.876, 2.602, 18.433], [0.979, 2.548, 14.583], [1.498, 0.203, 13.745], [2.646, 7.133, 16.739], [4.991, 1.16, 16.72], [10.391, 3.789, 12.638], [8.906, 6.919, 18.892], [5.759, 7.488, 14.916], [1.459, 0.602, 12.268], [7.355, 1.11, 18.477]]}, "run_times": ["melt and quench of 2 cells with the learned potential PET-MAD, 64 runs (160 atoms): 2,404 to 5,234 s each on 4 vCPUs (AMD EPYC, Intel Xeon).", "r²SCAN relaxation, 128 runs (160 atoms): 104 to 851 s each on 16 vCPUs (AMD EPYC, Intel Xeon).", "HSE06 single point, 4 runs (160 atoms): 372 to 573 s each on 16 vCPUs (AMD EPYC, Intel Xeon)."]}